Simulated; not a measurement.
{"formula": "MgZnS2", "space_group": "P-4m2", "property": "dielectric response", "method": {"name": "r²SCAN perturbation theory, at 0 K", "program": "dft", "known_error": "In our tests against measurements, in r²SCAN, electronic permittivities of main-group and closed-shell compounds were typically 4% too high (65 crystals), and static ones under 20 were 4% off (85, mostly measured at room temperature)."}, "notes": ["The indices and the reflectance, at normal incidence, hold well below the gap and above the vibrations, and the polarisability is by Clausius and Mossotti's relation. A single permittivity is a mean over directions, and the single index and the reflectance follow from the mean electronic permittivity. The principal indices are listed lowest first, and the birefringence is their spread.", "Tensors have x along a and y in the plane of a and b, and a Born tensor is that of the atom at its site's listed position, with a row for each direction of the field.", "The listed frequencies are harmonic, at Γ and transverse, with each degenerate set given once. Stability away from Γ wasn't calculated.", "The static permittivity is for a cell that keeps its shape, so it leaves out any part from a piezoelectric strain.", "The remaining notes are on the crystal's structure and ground state.", "The gap in r²SCAN is typically 20 to 30% too narrow, by our tests."], "caution": "Some of these results are doubtful; see the notes after them.", "values": {"static_permittivity": 7.41, "electronic_permittivity": 4.53, "ionic_permittivity": 2.88, "refractive_index": 2.13, "principal_refractive_indices": [2.109, 2.139, 2.139], "birefringence": 0.03, "reflectance_below_the_gap": 0.13, "electronic_polarisability_Å3_per_formula_unit": 10.9, "static_permittivity_tensor": [[7.51, 0, 0], [0, 7.51, 0], [0, 0, 7.21]], "electronic_permittivity_tensor": [[4.58, 0, 0], [0, 4.58, 0], [0, 0, 4.45]], "born_charges_e": [{"site": "Mg", "mean": 1.93, "tensor": [[1.8, 0, 0], [0, 1.8, 0], [0, 0, 2.17]]}, {"site": "Zn", "mean": 1.97, "tensor": [[2.1, 0, 0], [0, 2.1, 0], [0, 0, 1.71]]}, {"site": "S", "mean": -1.95, "tensor": [[-2.17, 0, 0], [0, -1.73, 0], [0, 0, -1.94]]}], "infrared_active_frequencies_cm-1": [109, 238, 272, 351, 351], "permittivity_that_each_adds": [0.07, 0.32, 1.25, 0.6, 0.64], "other_optical_frequencies_cm-1": [310], "highest_polar_longitudinal_frequency_cm-1": 423}, "structure": {"cell": {"a": 3.901, "c": 5.545}, "sites": [["Mg", "1a", 0, 0, 0], ["Zn", "1c", 0.5, 0.5, 0.5], ["S", "2g", 0, 0.5, 0.2626]], "relaxed_in": "r²SCAN", "starting_structure": "a calculated one from the Materials Project"}, "ground_state": {"method": "r²SCAN", "program": "dft", "energy_above_hull_meV_per_atom": 31, "magnetic_order": "none"}, "notes_on_the_results": {"notes": ["The k-mesh may be coarse for the vibrations. It wasn't refined further, since a small error in their forces would change the static permittivity by under 4%.", "Of the 2.88 that the ions add to the mean permittivity, 1.25 comes from the vibration at 272 cm⁻¹ (kinetic energy 75% S and 23% Zn), 0.64 from that at 351 cm⁻¹ (52% Mg and 48% S) and 0.60 from that at 351 cm⁻¹ (75% Mg and 25% S). The lowest vibration that adds 0.1 or more is at 238 cm⁻¹ (57% Zn and 33% S), and adds 0.32. The polar vibrations' mean frequency, weighted by what each adds and taken over inverse squares, is 293 cm⁻¹. That leaves out those under 238 cm⁻¹, which together add only 0.07.", "The lowest optical vibration's kinetic energy is 35% Zn, 35% S and 31% Mg, and the highest one's 52% Mg and 48% S."]}, "run_times": {"this_property": ["r²SCAN DFPT Γ-point phonons, permittivity and Born charges with their ground state (4 atoms, 96 k-points, further k-points of its own for the field's response): 24 s on 4 vCPUs (Intel Xeon 6975P-C)."]}}